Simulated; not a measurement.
{"material": "amorphous SiO₂/largely crystalline HfO₂ with an oxide layer of 50% Tb and 50% Zr", "family": "dipole layers between amorphous silica and largely crystalline hafnia", "design": {"dopant": "Zr", "codopant": "Tb", "share": 50}, "added_cations_1e14_per_cm2": {"Tb": 3.63, "Zr": 3.63}, "method": "Learned potentials made this structure. NEP89 quenched the two films, and PET-MAD relaxed them, and then, with every mass set to 25 u, melted the middle of the stack at 5000 K, held it at 3200 K for 4.5 ps, cooled it to 1400 K in 9 ps and then to 100 K, and relaxed it. r²SCAN in our DFT code at 500 eV (PAW, Γ point, dipole correction) then relaxed it for up to 12 steps, towards 0.12 eV/Å. Atoms tagged 0 stayed where the potentials put them, and those tagged 2 moved as one body. The undoped stacks' and crystalline oxides' values were calculated beforehand in our DFT code, with the same PAW files. A threshold shift is the vacuum step of a blank, which is the same stack with a layer of HfO₂, less this stack's. The learned potential is poor for open 4f shells, so it melted Y in place of Tb, and only the DFT relaxation tells the two apart. There Tb is trivalent, with its 4f electrons held in the core, so their levels are left out of the gap.", "check_against_measurements": "This method missed its check: for six elements, differences between mean shifts were 0.32 V off, where 0.25 was allowed and predicting no change gives 0.44. That supports a large change's direction, and not its size. The other quantities are unchecked. No measured shift was compared for Tb. No measured shift was compared for Zr.", "limits": "There is no silicon channel, gate metal or fixed charge, and the layer was put at the interface by hand. The potentials have no explicit long-range electrostatics. PET-MAD's energies favour large dipoles more than r²SCAN's do, so it probably exaggerates differences between layers. The slab's free faces can set its gap. The melt's height is fixed by an assumed volume for each oxide, which the added thickness mostly repeats.", "note": "This is one small glass. Its step scatters from glass to glass by 0.6 to 1.2 V, depending on the layer, so only the mean of many is a prediction. A state's shares are as our DFT code divides it among the atoms, and another division would give other shares.", "caution": "Some of these results are doubtful; see the notes after them.", "zero_of_the_shifts": "The blank only adds HfO₂ to HfO₂, which should shift nothing, yet its vacuum step lies 0.26 ± 0.05 V from that of the stack with no layer, for an unknown cause. So the zero of these shifts is unsure by about that much, and those from the blank were mostly more negative than the measured ones.", "threshold_shift_of_all_cells_V": {"mean": -0.348, "standard_error": 0.06, "cells": 125, "mean_from_the_stack_with_no_layer": -0.085}, "r2SCAN": {"vacuum_step_hafnia_less_silica_eV": -0.615, "slab_gap_eV": 3.84, "highest_filled_state_shares": {"O": 0.95, "Si": 0.01, "Hf": 0.02, "Zr": 0.0, "Tb": 0.01}, "lowest_empty_state_shares": {"O": 0.32, "Si": 0.02, "Hf": 0.0, "Zr": 0.65, "Tb": 0.01}, "threshold_shift_V": -1.161, "largest_force_left_eV_per_angstrom": 0.062, "dopants": {"Tb": {"effective_coordination_number": 5.52, "oxygen_bond_angstrom": 2.318, "share_of_its_oxygens_on_Si": 0.75, "share_of_its_oxygens_on_Hf": 0.3}, "Zr": {"effective_coordination_number": 5.23, "oxygen_bond_angstrom": 2.065, "share_of_its_oxygens_on_Si": 0.43, "share_of_its_oxygens_on_Hf": 0.71}}, "Si_O_Si_bridges": 37, "oxygens_on_one_Si": 22, "O_O_bonds": 0}, "structure_from_the_learned_potentials": {"cell_angstrom": [10.5, 10.5, 30.0], "elements": "O O Si O Si Si Si O O O O Si O O O O O O O Si O Si O Si O Si Si O O Si O Si O O O O O Si O O Si O Si Si O O Si O O O O Si Si O O O Si O Si O O O O O O O O Si O Si Si O O O O O Hf O O Hf Hf Hf O O Hf O O O O O Hf O O Hf Hf Hf Hf O O O O O Hf O Hf O O O Hf O O O O O O O Hf Hf Hf Hf Hf O Hf Hf O O O O O O Hf O O Hf O O O Hf O O Hf O O O Zr O O Tb Zr O O O O O O O O Tb O Zr O Zr Tb O O Tb", "tags": "1010111001001001011010101001001001000011101110100000010011100111011000101121211111112112222112121211112112212112222211111121211111112111122111111111111111111111111111", "positions_angstrom": [[1.903, 4.824, 10.981], [4.858, 1.587, 7.808], [4.978, 6.858, 9.653], [4.294, 5.002, 6.886], [0.95, 3.708, 11.727], [4.467, 0.811, 11.467], [2.05, 7.542, 16.988], [9.667, 4.363, 6.291], [8.791, 8.791, 8.434], [0.39, 4.631, 12.987], [9.619, 6.216, 7.954], [8.195, 3.984, 6.912], [2.735, 7.112, 12.405], [8.882, 0.385, 5.34], [7.023, 5.058, 6.555], [10.029, 3.505, 10.753], [2.601, 3.229, 6.075], [3.635, 1.4, 10.188], [7.456, 3.388, 10.758], [2.325, 1.642, 6.176], [3.94, 10.492, 15.217], [7.65, 1.052, 6.185], [7.751, 4.176, 18.176], [9.894, 7.629, 8.69], [5.961, 8.775, 12.97], [5.708, 5.776, 7.143], [1.197, 8.036, 6.415], [1.374, 9.679, 14.369], [0.794, 8.129, 8.012], [0.125, 5.529, 6.86], [5.808, 7.873, 10.508], [8.999, 10.402, 8.44], [2.305, 1.253, 7.779], [5.263, 2.134, 12.083], [0.942, 1.291, 5.433], [7.701, 0.554, 7.737], [5.988, 5.991, 8.731], [3.509, 1.893, 8.686], [5.652, 10.399, 10.866], [10.085, 8.782, 12.675], [3.037, 5.704, 11.778], [0.524, 9.231, 5.562], [6.358, 9.075, 11.455], [5.477, 0.221, 15.619], [6.366, 4.166, 15.504], [8.339, 3.732, 8.508], [10.29, 9.396, 14.188], [3.242, 3.494, 8.695], [4.696, 9.592, 7.252], [5.389, 7.23, 6.482], [7.774, 2.646, 6.132], [4.857, 0.524, 6.55], [4.173, 8.086, 7.159], [8.25, 6.899, 12.432], [3.883, 7.493, 8.653], [3.593, 0.827, 5.567], [8.735, 2.825, 9.862], [5.288, 0.455, 18.949], [9.07, 8.067, 11.652], [1.544, 5.079, 7.52], [6.196, 0.616, 5.652], [1.635, 2.39, 12.26], [3.528, 0.116, 12.546], [9.871, 7.481, 10.32], [0.556, 6.672, 5.794], [9.063, 1.204, 9.633], [4.304, 5.713, 10.605], [10.387, 0.167, 5.92], [2.803, 8.039, 6.298], [2.924, 4.26, 7.29], [9.389, 1.934, 14.517], [10.269, 0.291, 7.53], [4.91, 2.66, 21.371], [8.427, 0.944, 21.861], [6.014, 4.427, 22.837], [6.47, 4.434, 13.0], [1.739, 6.173, 23.814], [4.955, 6.174, 21.408], [2.18, 2.931, 18.088], [6.273, 5.806, 18.255], [9.239, 8.269, 19.963], [3.328, 4.514, 17.87], [5.7, 1.621, 16.485], [8.425, 7.83, 21.813], [9.424, 0.925, 23.591], [10.132, 4.796, 16.878], [0.598, 7.948, 20.702], [6.012, 0.926, 22.844], [8.21, 2.674, 23.938], [3.068, 7.925, 23.775], [6.902, 6.179, 22.218], [5.161, 3.939, 18.641], [7.368, 2.59, 20.193], [1.739, 9.67, 23.817], [4.013, 7.937, 21.932], [6.902, 2.676, 22.219], [1.582, 2.849, 19.948], [8.208, 6.169, 23.934], [7.586, 9.64, 20.247], [2.27, 6.266, 18.098], [9.056, 5.312, 14.645], [2.483, 9.665, 21.953], [9.426, 4.425, 23.579], [4.755, 5.614, 16.873], [6.129, 2.126, 18.437], [3.064, 0.923, 23.765], [10.487, 2.667, 22.875], [3.849, 4.686, 12.753], [6.902, 9.677, 22.222], [8.475, 4.358, 21.813], [2.488, 6.163, 21.951], [8.208, 9.671, 23.944], [10.486, 6.172, 22.878], [10.486, 9.671, 22.887], [6.012, 7.927, 22.846], [0.699, 4.42, 24.651], [4.005, 4.431, 21.931], [3.92, 0.915, 21.88], [9.462, 7.188, 16.92], [8.981, 4.519, 19.828], [6.355, 2.495, 14.27], [2.615, 4.627, 15.714], [9.424, 7.925, 23.587], [1.597, 6.311, 20.076], [3.066, 4.427, 23.763], [1.448, 8.692, 17.987], [2.484, 0.935, 20.128], [7.606, 6.395, 16.684], [7.763, 0.884, 18.183], [8.586, 8.609, 18.043], [4.531, 4.94, 14.88], [4.949, 9.697, 21.421], [0.699, 0.925, 24.66], [8.809, 1.023, 19.832], [8.319, 2.29, 15.721], [6.172, 9.383, 16.281], [3.077, 7.94, 20.095], [1.738, 2.672, 23.812], [0.698, 7.919, 24.659], [7.366, 5.865, 20.146], [1.786, 9.512, 19.888], [5.852, 7.665, 18.733], [10.062, 2.55, 19.565], [2.452, 2.773, 21.92], [0.656, 4.795, 15.151], [3.221, 7.856, 16.005], [0.325, 2.67, 14.883], [2.502, 1.386, 14.067], [8.263, 4.254, 16.218], [2.974, 4.561, 19.985], [9.577, 0.366, 14.271], [9.322, 8.428, 15.185], [4.374, 2.83, 14.462], [7.961, 9.17, 11.165], [6.371, 0.555, 14.295], [5.143, 6.737, 14.344], [0.462, 4.665, 20.387], [7.063, 7.65, 14.46], [9.774, 6.483, 18.97], [5.526, 3.964, 11.454], [10.268, 10.103, 19.805], [6.532, 9.457, 18.328], [8.701, 4.688, 12.517], [8.479, 2.614, 13.33], [0.818, 6.905, 16.057], [3.518, 8.551, 13.978]]}, "structure_after_r2SCAN": {"cell_angstrom": [10.5, 10.5, 30.0], "elements": "O O Si O Si Si Si O O O O Si O O O O O O O Si O Si O Si O Si Si O O Si O Si O O O O O Si O O Si O Si Si O O Si O O O O Si Si O O O Si O Si O O O O O O O O Si O Si Si O O O O O Hf O O Hf Hf Hf O O Hf O O O O O Hf O O Hf Hf Hf Hf O O O O O Hf O Hf O O O Hf O O O O O O O Hf Hf Hf Hf Hf O Hf Hf O O O O O O Hf O O Hf O O O Hf O O Hf O O O Zr O O Tb Zr O O O O O O O O Tb O Zr O Zr Tb O O Tb", "tags": "1010111001001001011010101001001001000011101110100000010011100111011000101121211111112112222112121211112112212112222211111121211111112111122111111111111111111111111111", "positions_angstrom": [[1.762, 4.621, 10.91], [4.858, 1.587, 7.808], [4.896, 6.732, 9.661], [4.294, 5.002, 6.886], [0.843, 3.496, 11.674], [4.385, 0.622, 11.458], [1.747, 6.934, 16.935], [9.667, 4.363, 6.291], [8.791, 8.791, 8.434], [0.274, 4.368, 12.955], [9.619, 6.216, 7.954], [8.195, 3.984, 6.912], [2.627, 6.859, 12.346], [8.882, 0.385, 5.34], [7.023, 5.058, 6.555], [9.913, 3.37, 10.725], [2.601, 3.229, 6.075], [3.691, 1.404, 10.182], [7.319, 3.214, 10.662], [2.325, 1.642, 6.176], [3.81, 10.121, 15.093], [7.65, 1.052, 6.185], [7.426, 3.565, 18.064], [9.894, 7.629, 8.69], [5.734, 8.438, 13.044], [5.708, 5.776, 7.143], [1.197, 8.036, 6.415], [1.22, 9.302, 14.439], [0.794, 8.129, 8.012], [0.125, 5.529, 6.86], [5.726, 7.623, 10.628], [8.999, 10.402, 8.44], [2.305, 1.253, 7.779], [5.278, 1.875, 12.078], [0.942, 1.291, 5.433], [7.701, 0.554, 7.737], [5.988, 5.991, 8.731], [3.509, 1.893, 8.686], [5.517, 10.128, 10.897], [10.021, 8.372, 12.712], [2.923, 5.472, 11.684], [0.524, 9.231, 5.562], [6.215, 8.837, 11.574], [5.364, -0.19, 15.436], [6.169, 3.773, 15.407], [8.339, 3.732, 8.508], [10.15, 9.0, 14.217], [3.242, 3.494, 8.695], [4.696, 9.592, 7.252], [5.389, 7.23, 6.482], [7.774, 2.646, 6.132], [4.857, 0.524, 6.55], [4.173, 8.086, 7.159], [8.11, 6.605, 12.358], [3.883, 7.493, 8.653], [3.593, 0.827, 5.567], [8.649, 2.731, 9.818], [4.96, -0.094, 18.713], [8.946, 7.816, 11.667], [1.544, 5.079, 7.52], [6.196, 0.616, 5.652], [1.523, 2.164, 12.159], [3.352, -0.054, 12.44], [9.786, 7.403, 10.299], [0.556, 6.672, 5.794], [9.033, 1.119, 9.642], [4.174, 5.526, 10.498], [10.387, 0.167, 5.92], [2.803, 8.039, 6.298], [2.924, 4.26, 7.29], [9.198, 1.515, 14.366], [10.269, 0.291, 7.53], [4.466, 1.996, 21.236], [7.95, 0.291, 21.753], [5.546, 3.762, 22.713], [6.33, 4.193, 12.933], [1.271, 5.509, 23.69], [4.509, 5.511, 21.26], [1.84, 2.299, 17.932], [5.975, 5.262, 18.125], [8.817, 7.602, 19.901], [3.009, 3.879, 17.777], [5.566, 1.196, 16.313], [7.94, 7.193, 21.712], [8.956, 0.26, 23.468], [9.919, 4.294, 16.813], [0.167, 7.295, 20.673], [5.544, 0.262, 22.72], [7.742, 2.01, 23.814], [2.601, 7.26, 23.651], [6.434, 5.515, 22.095], [4.837, 3.356, 18.542], [7.003, 1.979, 20.081], [1.271, 9.006, 23.693], [3.549, 7.262, 21.806], [6.435, 2.011, 22.095], [1.199, 2.188, 19.782], [7.74, 5.504, 23.81], [7.158, 9.018, 20.132], [1.922, 5.616, 17.975], [8.843, 4.915, 14.602], [2.027, 9.011, 21.83], [8.958, 3.761, 23.455], [4.422, 5.071, 16.815], [5.849, 1.584, 18.291], [2.597, 0.258, 23.641], [10.02, 2.002, 22.752], [3.723, 4.402, 12.626], [6.435, 9.012, 22.098], [8.007, 3.709, 21.702], [2.034, 5.505, 21.823], [7.74, 9.006, 23.821], [10.019, 5.508, 22.754], [10.018, 9.006, 22.763], [5.544, 7.262, 22.722], [0.231, 3.755, 24.528], [3.54, 3.772, 21.805], [3.473, 0.259, 21.769], [9.31, 6.717, 16.873], [8.59, 3.847, 19.753], [6.229, 2.128, 14.13], [2.393, 4.049, 15.592], [8.956, 7.26, 23.464], [1.12, 5.667, 19.926], [2.599, 3.762, 23.64], [0.797, 7.89, 17.9], [2.068, 0.267, 19.986], [7.415, 5.887, 16.676], [7.455, 0.273, 18.068], [8.263, 8.031, 17.986], [4.323, 4.503, 14.826], [4.49, 9.032, 21.276], [0.231, 0.26, 24.537], [8.43, 0.376, 19.748], [8.123, 1.872, 15.562], [6.008, 8.927, 16.073], [2.614, 7.29, 19.949], [1.27, 2.007, 23.688], [0.23, 7.255, 24.535], [7.004, 5.276, 20.029], [1.33, 8.861, 19.823], [5.527, 7.106, 18.572], [9.684, 1.889, 19.448], [2.006, 2.095, 21.792], [0.457, 4.333, 15.068], [2.978, 7.488, 16.154], [0.134, 2.227, 14.727], [2.336, 1.102, 14.02], [8.069, 3.81, 16.156], [2.554, 3.904, 19.853], [9.377, -0.058, 14.171], [9.197, 8.027, 15.213], [4.211, 2.448, 14.331], [7.827, 8.966, 11.343], [6.241, 0.191, 14.124], [4.896, 6.35, 14.388], [0.058, 3.98, 20.31], [6.857, 7.212, 14.448], [9.464, 5.849, 18.927], [5.387, 3.726, 11.394], [9.855, 9.448, 19.769], [6.208, 8.903, 18.169], [8.557, 4.41, 12.461], [8.319, 2.237, 13.178], [0.644, 6.34, 15.844], [3.316, 8.158, 14.073]]}, "notes_on_the_results": {"known_limit": "Where our DFT code holds a lanthanide's 4f shell in the core, it uses pslibrary's PAW files with an added f projector. That projector was set by agreement with VASP, so a repeat in VASP isn't wholly independent. "}, "run_times": ["melt and quench of 2 cells with the learned potential PET-MAD, 64 runs (166 atoms): 2,493 to 5,575 s each on 4 vCPUs (AMD EPYC, Intel Xeon).", "r²SCAN relaxation in our DFT code, 127 runs (166 atoms): 112 to 939 s each on 16 vCPUs (AMD EPYC, Intel Xeon).", "HSE06 single point in our DFT code, 4 runs (166 atoms): 434 to 899 s each on 16 vCPUs (AMD EPYC, Intel Xeon)."]}